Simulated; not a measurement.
{"formula": "CrMnB", "space_group": "C2/c", "property": "orbital make-up of the electronic states", "method": {"name": "r²SCAN, with Löwdin's projections of the states", "program": "our DFT code", "known_error": "In our tests on 61 crystals, our DFT code and VASP agreed within 0.05 eV on a centre and 1 point on a share nine times in ten, but another choice of orbitals often changes a share by 10 to 60% of itself, and typically moves a centre by 0.1 eV, or by 0.3 for an early metal's d and 0.7 for a metal's p."}, "notes": ["Our DFT code projects the states on free atoms' orbitals, made orthogonal by Löwdin's method, and our own script averages over energy, so counts and shares are approximate.", "A shell's centre is the mean energy of the middle 80% of its filled states, over all its element's atoms, and its marks are the means around their 10% and 90% points. Its count includes its share of the bonds, so a formally empty shell has one too.", "Energies are from the Fermi level, and states are counted down to −12 eV, or −17 for Cr 3d and B 2p. A shell may have gaps between its marks, so its centre is a mean and needn't be a level. Weight in a distant band can pull a mark far out, and the centre too.", "Densities of states are of both spins, and are converged to about 5%, except beside narrow peaks and in dips. Those at the Fermi level are averaged over about 0.1 eV, so beside a steep edge they take in its tail.", "The rest of the states lies in shells that aren't named, such as most elements' outer s, or in no orbital, as between the atoms. Most metals' empty p shells aren't projected on, so their neighbours' counts and shares take in part of that weight.", "The remaining notes are on the crystal's structure and ground state.", "r²SCAN puts the magnetic metals Cr, Fe and Co too low in energy beside many of their compounds, so one that has been made can seem unstable, most of all where that element is among its competing phases.", "r²SCAN can give a metal moments that are too large, or that the real one lacks, and can choose the wrong order."], "values": {"filled_shells": {"Cr 3d": {"electrons_per_atom": 5.1, "centre_eV": -2.49, "lower_mark_eV": -5.2, "upper_mark_eV": -0.6}, "Mn 3d": {"electrons_per_atom": 5.8, "centre_eV": -2.45, "lower_mark_eV": -4.8, "upper_mark_eV": -0.6}, "B 2p": {"electrons_per_atom": 2.7, "centre_eV": -4.53, "lower_mark_eV": -8.2, "upper_mark_eV": -2.0}}, "states_at_the_fermi_level_per_eV_per_atom": 0.39, "mean_states_per_eV_per_atom_in_ranges_from_the_fermi_level": {"−1.5 to 0 eV": 0.74, "−0.3 to 0 eV": 0.68, "0 to 0.3 eV": 0.39, "0 to 1.5 eV": 0.71}, "shares_at_the_fermi_level_percent": {"Mn 3d": 50, "Cr 3d": 38, "B 2p": 5, "the rest": 7}, "states_at_the_fermi_level_per_eV_per_atom_of_its_element": {"Cr 3d": 0.43, "Mn 3d": 0.58, "B 2p": 0.057}}, "structure": {"cell": {"a": 7.338, "b": 4.199, "c": 8.213, "beta": 116.35}, "sites": [["Cr", "8f", 0.1696, 0.1248, 0.2547], ["Mn", "8f", 0.086, 0.384, 0.9156], ["B", "8f", 0.1117, 0.112, 0.5]], "relaxed_in": "r²SCAN", "starting_structure": "a calculated one from the Open Quantum Materials Database"}, "ground_state": {"method": "r²SCAN", "program": "our DFT code", "energy_above_hull_meV_per_atom": 60, "magnetic_order": "antiferromagnetic"}, "notes_on_the_results": {"notes": ["Within 1.5 eV of the Fermi level the density of states, per eV and atom and averaged over about 0.1 eV, is highest (1.31) at the upper end of that range. Within 1.5 eV of the Fermi level it is lowest (0.35) at +0.05 eV.", "The remaining notes are on the crystal's structure and ground state.", "The crystal's relaxation began in space group Fddd with 12 atoms in the primitive cell, and didn't keep that symmetry."]}, "run_times": {"this_property": ["Our DFT code, r²SCAN single point with density of states (12 atoms, 10×10×10 k-mesh, 19×19×19 k-mesh for the density of states, spin-polarised): 4.5 min on 16 vCPUs (AMD EPYC)."]}}